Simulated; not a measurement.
{"series": "Selective deposition: a molecule's loss from a layer of each inhibitor on Cu₂O(100) with 5.6 bridging OH per nm² (a model of copper's native oxide), by H₂O [water]", "what_changes": "the inhibitor", "about": "These values are gathered from the members' own records, and the series may have further members that aren't given here. A pair of members is compared in the methods that have both. The methods disagree on it if two put it in opposite orders, each by more than any stated margin, and it's otherwise too close to tell if one is within that margin. Signs are counted likewise. A percentage is null where the mean size is within the margin. Agreement between methods doesn't show that they're right.", "quantities": [{"quantity": "the energy of the fastest reaction's top, from the reactants, in eV", "methods_and_checks": ["Each member is the first loss from one small, full layer, of a molecule from its better-held half (or of the nearest pairs, for a disulfide). A molecule's going back as it came is left out of the losses by heat. Which sorts were searched depends on what lies near those molecules, such as a proton of the face's, so a difference between members may be their packings' doing. A lower path, or another reaction altogether, may exist. Plane-wave PAW DFT on slabs in the DFT code. Learned potentials proposed the structures, r²SCAN+rVV10 converged them, and any other method is a single point on those. Energies have no zero-point terms. The fastest of the searched reactions is taken for each member, by transition-state theory at 250 °C and 10 Pa, so its sort can change along the series. No rate can exceed the gas's collisions with a site. A star marks what is bound to the surface, and an amorphous face is one small patch, whose sites may not be typical. A product can fall back until its by-product leaves, or until a further step uses it up, which is assumed to take a second. An H atom that splits off an arriving molecule on a metal is assumed not to return. This method's transition states missed our check against measurements: r²SCAN+rVV10 put 18 of 19, mostly of small molecules on silicon and metals, lower against the gas than experiments do, and was off by 0.38 eV on average (76% of their mean size, or 3.7 decades in a rate at 250 °C), and rev-vdW-DF2 by 0.30 eV (59%). A second check judged r²SCAN+rVV10's mean errors by pass marks that we fixed beforehand. Its measurements are mostly of small molecules, and its desorptions mostly of weakly bound ones, near 200 K. The 55 free-energy barriers to desorption from metals were 22% off, mostly too high, which passes, but is no better than guessing one value for all (rev-vdW-DF2 was 30% off, mostly too low, and misses). Without Au and Ag r²SCAN+rVV10's error is 32%, which would miss. The 31 on bare oxides and graphite were 18% off, which passes (rev-vdW-DF2 was 29% off, and misses). The 20 prefactors of desorption were 1.5 decades off, mostly too high, which only just passes, but is no better than guessing one value for all. The 16 free-energy barriers to a first reaction on metals were 26% off, mostly too low, which misses (rev-vdW-DF2 was 26% off, mostly too low, and misses). The 14 free-energy barriers to a layer's decomposition on metals were 51% off, mostly too high, which misses, and is no better than guessing one value for all (rev-vdW-DF2 was 50% off, and misses). The worst was four times too high, in a perfect layer that left its fragments no free site, and 3 more layers gave no value. The 10 chances that a precursor reacts at a collision were 4.2 decades off, too high in 8, which misses, and is no better than guessing one value for all (rev-vdW-DF2 was 4.0 decades off, too high in 8, and misses). About half of those references are our estimates from the dose that saturates a face, whereas the calculation is for its best site. The 12 chances that H₂ or CH₄ reacts at a collision with a metal were 1.6 decades off, too high in 12, which passes (rev-vdW-DF2 was 1.0 decades off, too high in 10, and passes). The 43 full layers' densities were 27% off, which misses. On metals the outcome was right for 42 of 43 molecules that react on heating, and 18 of 27 that leave whole, which misses. Another 5 of its slowest cases hadn't ended. No rate was checked for a precursor of Mo, Ru or Hf, on a native oxide, or for any precursor on a layer. These are calculated steps on ideal slabs, and no forecast of whether or where a film grows, even where the methods agree. A rule that we built on such steps called 22 of 50 published cases of selective deposition rightly (44%), where always saying “no selectivity” gets 25."], "members": [{"member": "AcOH [acetic acid]", "note": "C₂H₃O₂* + H₂O → AcOH + OH*. ", "r²SCAN+rVV10": 0.33, "rev-vdW-DF2": 0.5, "optB88-vdW": 0.47, "HSE06-D3(BJ)": 0.44}, {"member": "BuPO₃H₂ [butylphosphonic acid]", "note": "C₄H₁₀O₃P* + H₂O → BuPO₃H₂ + OH*. A stretch of its way has no located saddle, and a higher one may lie there. In r²SCAN+rVV10 its products lie 0.22 eV above that top, which can matter more to its rate. ", "r²SCAN+rVV10": 1.1, "rev-vdW-DF2": 1.24, "optB88-vdW": 1.21, "HSE06-D3(BJ)": 1.26}, {"member": "BuSH [butanethiol]", "note": "C₄H₉S* + H₂O → BuSH + OH*.", "r²SCAN+rVV10": 1.75, "rev-vdW-DF2": 1.94, "optB88-vdW": 1.94, "HSE06-D3(BJ)": 2.16, "ωB97M-V": 2.32}, {"member": "EtOH [ethanol]", "note": "C₂H₅O* + H₂O → EtOH + OH*.", "r²SCAN+rVV10": 0.54, "rev-vdW-DF2": 0.73, "optB88-vdW": 0.7, "HSE06-D3(BJ)": 0.7}, {"member": "Hacac [acetylacetone (enol)]", "note": "C₅H₇O₂* + H₂O → Hacac + OH*. A stretch of its way has no located saddle, and a higher one may lie there. One of its bonds parts where no saddle was located, so its saddle is that of another stage. ", "r²SCAN+rVV10": 0.3, "rev-vdW-DF2": 0.48, "optB88-vdW": 0.46, "HSE06-D3(BJ)": 0.69}, {"member": "SiMe₂(NMe₂)₂ [bis(dimethylamino)dimethylsilane]", "note": "C₄H₁₂NOSi* + H₂O → C₄H₁₃NOSi + OH*. Its saddle is very loose, or another motion's.", "r²SCAN+rVV10": 0.8, "rev-vdW-DF2": 0.86, "optB88-vdW": 0.85, "HSE06-D3(BJ)": 1.34}, {"member": "SiMe₃(NMe₂) [(dimethylamino)trimethylsilane]", "note": "C₃H₉OSi* + H₂O → C₃H₁₀OSi + OH*. Its top is the highest structure on the lowest way through all that DFT's search calculated, and may be no true saddle. Its top has no imaginary vibration among the atoms that were moved, so it's very flat, or needs more of the face to move. Where a top has no imaginary vibration, its softest one is taken as the reaction's.", "r²SCAN+rVV10": 0.45, "rev-vdW-DF2": 0.5, "optB88-vdW": 0.48, "HSE06-D3(BJ)": 0.81}, {"member": "aniline", "note": "C₆H₆N* + H₂O → aniline + OH*. A stretch of its way has no located saddle, and a higher one may lie there. Its top has no imaginary vibration among the atoms that were moved, so it's very flat, or needs more of the face to move. Where a top has no imaginary vibration, its softest one is taken as the reaction's. ", "r²SCAN+rVV10": 0.83, "rev-vdW-DF2": 0.88, "optB88-vdW": 0.84, "HSE06-D3(BJ)": 1.07}, {"member": "hexyne [3-hexyne]", "note": "C₆H₁₁O* + H₂O → C₆H₁₂O + OH*. In r²SCAN+rVV10 its products lie 0.22 eV above that top, which can matter more to its rate. The C₆H₁₂O that leaves is the enol. The ketone wasn't searched, and may leave sooner.", "r²SCAN+rVV10": 0.27, "rev-vdW-DF2": 0.41, "optB88-vdW": 0.38, "HSE06-D3(BJ)": 0.43}], "agreement": {"margin": 0.03, "all methods": {"on_each_member's_sign": {"agree": 9, "disagree": 0}, "on_each_pair's_order": {"agree": 27, "disagree": 2, "too_close_to_tell": 7}}, "rev-vdW-DF2 against r²SCAN+rVV10": {"on_each_member's_sign": {"agree": 9, "disagree": 0}, "on_each_pair's_order": {"agree": 31, "disagree": 0, "too_close_to_tell": 5}, "mean_difference": 0.13, "mean_absolute_difference_as_percent_of_the_mean_size": 18.4, "mean_absolute_difference_in_changes_between_members_as_percent_of_their_mean_size": 12.9}, "optB88-vdW against r²SCAN+rVV10": {"on_each_member's_sign": {"agree": 9, "disagree": 0}, "on_each_pair's_order": {"agree": 31, "disagree": 0, "too_close_to_tell": 5}, "mean_difference": 0.107, "mean_absolute_difference_as_percent_of_the_mean_size": 15.1, "mean_absolute_difference_in_changes_between_members_as_percent_of_their_mean_size": 14.1}, "HSE06-D3(BJ) against r²SCAN+rVV10": {"on_each_member's_sign": {"agree": 9, "disagree": 0}, "on_each_pair's_order": {"agree": 29, "disagree": 2, "too_close_to_tell": 5}, "mean_difference": 0.281, "mean_absolute_difference_as_percent_of_the_mean_size": 39.7, "mean_absolute_difference_in_changes_between_members_as_percent_of_their_mean_size": 32.4}}}, {"quantity": "the fastest reaction's barrier from the bound molecule, in eV", "methods_and_checks": ["Each member is the first loss from one small, full layer, of a molecule from its better-held half (or of the nearest pairs, for a disulfide). A molecule's going back as it came is left out of the losses by heat. Which sorts were searched depends on what lies near those molecules, such as a proton of the face's, so a difference between members may be their packings' doing. A lower path, or another reaction altogether, may exist. Plane-wave PAW DFT on slabs in the DFT code. Learned potentials proposed the structures, r²SCAN+rVV10 converged them, and any other method is a single point on those. Energies have no zero-point terms. The fastest of the searched reactions is taken for each member, by transition-state theory at 250 °C and 10 Pa, so its sort can change along the series. No rate can exceed the gas's collisions with a site. A star marks what is bound to the surface, and an amorphous face is one small patch, whose sites may not be typical. A product can fall back until its by-product leaves, or until a further step uses it up, which is assumed to take a second. An H atom that splits off an arriving molecule on a metal is assumed not to return. This method's transition states missed our check against measurements: r²SCAN+rVV10 put 18 of 19, mostly of small molecules on silicon and metals, lower against the gas than experiments do, and was off by 0.38 eV on average (76% of their mean size, or 3.7 decades in a rate at 250 °C), and rev-vdW-DF2 by 0.30 eV (59%). A second check judged r²SCAN+rVV10's mean errors by pass marks that we fixed beforehand. Its measurements are mostly of small molecules, and its desorptions mostly of weakly bound ones, near 200 K. The 55 free-energy barriers to desorption from metals were 22% off, mostly too high, which passes, but is no better than guessing one value for all (rev-vdW-DF2 was 30% off, mostly too low, and misses). Without Au and Ag r²SCAN+rVV10's error is 32%, which would miss. The 31 on bare oxides and graphite were 18% off, which passes (rev-vdW-DF2 was 29% off, and misses). The 20 prefactors of desorption were 1.5 decades off, mostly too high, which only just passes, but is no better than guessing one value for all. The 16 free-energy barriers to a first reaction on metals were 26% off, mostly too low, which misses (rev-vdW-DF2 was 26% off, mostly too low, and misses). The 14 free-energy barriers to a layer's decomposition on metals were 51% off, mostly too high, which misses, and is no better than guessing one value for all (rev-vdW-DF2 was 50% off, and misses). The worst was four times too high, in a perfect layer that left its fragments no free site, and 3 more layers gave no value. The 10 chances that a precursor reacts at a collision were 4.2 decades off, too high in 8, which misses, and is no better than guessing one value for all (rev-vdW-DF2 was 4.0 decades off, too high in 8, and misses). About half of those references are our estimates from the dose that saturates a face, whereas the calculation is for its best site. The 12 chances that H₂ or CH₄ reacts at a collision with a metal were 1.6 decades off, too high in 12, which passes (rev-vdW-DF2 was 1.0 decades off, too high in 10, and passes). The 43 full layers' densities were 27% off, which misses. On metals the outcome was right for 42 of 43 molecules that react on heating, and 18 of 27 that leave whole, which misses. Another 5 of its slowest cases hadn't ended. No rate was checked for a precursor of Mo, Ru or Hf, on a native oxide, or for any precursor on a layer. These are calculated steps on ideal slabs, and no forecast of whether or where a film grows, even where the methods agree. A rule that we built on such steps called 22 of 50 published cases of selective deposition rightly (44%), where always saying “no selectivity” gets 25."], "members": [{"member": "AcOH [acetic acid]", "note": "C₂H₃O₂* + H₂O → AcOH + OH*. ", "r²SCAN+rVV10": 0.81, "rev-vdW-DF2": 0.83, "optB88-vdW": 0.85, "HSE06-D3(BJ)": 0.72}, {"member": "BuPO₃H₂ [butylphosphonic acid]", "note": "C₄H₁₀O₃P* + H₂O → BuPO₃H₂ + OH*. A stretch of its way has no located saddle, and a higher one may lie there. In r²SCAN+rVV10 its products lie 0.22 eV above that top, which can matter more to its rate. ", "r²SCAN+rVV10": 1.26, "rev-vdW-DF2": 1.36, "optB88-vdW": 1.37, "HSE06-D3(BJ)": 1.39}, {"member": "BuSH [butanethiol]", "note": "C₄H₉S* + H₂O → BuSH + OH*.", "r²SCAN+rVV10": 1.91, "rev-vdW-DF2": 2.06, "optB88-vdW": 2.1, "HSE06-D3(BJ)": 2.29, "ωB97M-V": 2.46}, {"member": "EtOH [ethanol]", "note": "C₂H₅O* + H₂O → EtOH + OH*.", "r²SCAN+rVV10": 0.74, "rev-vdW-DF2": 0.82, "optB88-vdW": 0.84, "HSE06-D3(BJ)": 0.81}, {"member": "Hacac [acetylacetone (enol)]", "note": "C₅H₇O₂* + H₂O → Hacac + OH*. A stretch of its way has no located saddle, and a higher one may lie there. One of its bonds parts where no saddle was located, so its saddle is that of another stage. ", "r²SCAN+rVV10": 0.84, "rev-vdW-DF2": 0.91, "optB88-vdW": 0.96, "HSE06-D3(BJ)": 1.16}, {"member": "SiMe₂(NMe₂)₂ [bis(dimethylamino)dimethylsilane]", "note": "C₄H₁₂NOSi* + H₂O → C₄H₁₃NOSi + OH*. Its saddle is very loose, or another motion's.", "r²SCAN+rVV10": 1.49, "rev-vdW-DF2": 1.41, "optB88-vdW": 1.44, "HSE06-D3(BJ)": 1.88}, {"member": "SiMe₃(NMe₂) [(dimethylamino)trimethylsilane]", "note": "C₃H₉OSi* + H₂O → C₃H₁₀OSi + OH*. Its top is the highest structure on the lowest way through all that DFT's search calculated, and may be no true saddle. Its top has no imaginary vibration among the atoms that were moved, so it's very flat, or needs more of the face to move. Where a top has no imaginary vibration, its softest one is taken as the reaction's.", "r²SCAN+rVV10": 0.76, "rev-vdW-DF2": 0.6, "optB88-vdW": 0.64, "HSE06-D3(BJ)": 0.88}, {"member": "aniline", "note": "C₆H₆N* + H₂O → aniline + OH*. A stretch of its way has no located saddle, and a higher one may lie there. Its top has no imaginary vibration among the atoms that were moved, so it's very flat, or needs more of the face to move. Where a top has no imaginary vibration, its softest one is taken as the reaction's. ", "r²SCAN+rVV10": 1.26, "rev-vdW-DF2": 1.27, "optB88-vdW": 1.26, "HSE06-D3(BJ)": 1.39}, {"member": "hexyne [3-hexyne]", "note": "C₆H₁₁O* + H₂O → C₆H₁₂O + OH*. In r²SCAN+rVV10 its products lie 0.22 eV above that top, which can matter more to its rate. The C₆H₁₂O that leaves is the enol. The ketone wasn't searched, and may leave sooner.", "r²SCAN+rVV10": 0.85, "rev-vdW-DF2": 0.89, "optB88-vdW": 0.91, "HSE06-D3(BJ)": 0.91}], "agreement": {"margin": 0.03, "all methods": {"on_each_member's_sign": {"agree": 9, "disagree": 0}, "on_each_pair's_order": {"agree": 29, "disagree": 3, "too_close_to_tell": 4}}, "rev-vdW-DF2 against r²SCAN+rVV10": {"on_each_member's_sign": {"agree": 9, "disagree": 0}, "on_each_pair's_order": {"agree": 31, "disagree": 0, "too_close_to_tell": 5}, "mean_difference": 0.0256, "mean_absolute_difference_as_percent_of_the_mean_size": 7.2, "mean_absolute_difference_in_changes_between_members_as_percent_of_their_mean_size": 24.1}, "optB88-vdW against r²SCAN+rVV10": {"on_each_member's_sign": {"agree": 9, "disagree": 0}, "on_each_pair's_order": {"agree": 31, "disagree": 0, "too_close_to_tell": 5}, "mean_difference": 0.05, "mean_absolute_difference_as_percent_of_the_mean_size": 8.0, "mean_absolute_difference_in_changes_between_members_as_percent_of_their_mean_size": 24.8}, "HSE06-D3(BJ) against r²SCAN+rVV10": {"on_each_member's_sign": {"agree": 9, "disagree": 0}, "on_each_pair's_order": {"agree": 29, "disagree": 2, "too_close_to_tell": 5}, "mean_difference": 0.168, "mean_absolute_difference_as_percent_of_the_mean_size": 17.0, "mean_absolute_difference_in_changes_between_members_as_percent_of_their_mean_size": 41.4}}}, {"quantity": "the fastest reaction's effective free-energy barrier G at 250 °C and 10 Pa, in eV, such that its rate for a site is (kT/h) exp(−G/kT)", "methods_and_checks": ["Each member is the first loss from one small, full layer, of a molecule from its better-held half (or of the nearest pairs, for a disulfide). A molecule's going back as it came is left out of the losses by heat. Which sorts were searched depends on what lies near those molecules, such as a proton of the face's, so a difference between members may be their packings' doing. A lower path, or another reaction altogether, may exist. Plane-wave PAW DFT on slabs in the DFT code. Learned potentials proposed the structures, r²SCAN+rVV10 converged them, and any other method is a single point on those. Energies have no zero-point terms. The fastest of the searched reactions is taken for each member, by transition-state theory at 250 °C and 10 Pa, so its sort can change along the series. No rate can exceed the gas's collisions with a site. A star marks what is bound to the surface, and an amorphous face is one small patch, whose sites may not be typical. A product can fall back until its by-product leaves, or until a further step uses it up, which is assumed to take a second. An H atom that splits off an arriving molecule on a metal is assumed not to return. This method's transition states missed our check against measurements: r²SCAN+rVV10 put 18 of 19, mostly of small molecules on silicon and metals, lower against the gas than experiments do, and was off by 0.38 eV on average (76% of their mean size, or 3.7 decades in a rate at 250 °C), and rev-vdW-DF2 by 0.30 eV (59%). A second check judged r²SCAN+rVV10's mean errors by pass marks that we fixed beforehand. Its measurements are mostly of small molecules, and its desorptions mostly of weakly bound ones, near 200 K. The 55 free-energy barriers to desorption from metals were 22% off, mostly too high, which passes, but is no better than guessing one value for all (rev-vdW-DF2 was 30% off, mostly too low, and misses). Without Au and Ag r²SCAN+rVV10's error is 32%, which would miss. The 31 on bare oxides and graphite were 18% off, which passes (rev-vdW-DF2 was 29% off, and misses). The 20 prefactors of desorption were 1.5 decades off, mostly too high, which only just passes, but is no better than guessing one value for all. The 16 free-energy barriers to a first reaction on metals were 26% off, mostly too low, which misses (rev-vdW-DF2 was 26% off, mostly too low, and misses). The 14 free-energy barriers to a layer's decomposition on metals were 51% off, mostly too high, which misses, and is no better than guessing one value for all (rev-vdW-DF2 was 50% off, and misses). The worst was four times too high, in a perfect layer that left its fragments no free site, and 3 more layers gave no value. The 10 chances that a precursor reacts at a collision were 4.2 decades off, too high in 8, which misses, and is no better than guessing one value for all (rev-vdW-DF2 was 4.0 decades off, too high in 8, and misses). About half of those references are our estimates from the dose that saturates a face, whereas the calculation is for its best site. The 12 chances that H₂ or CH₄ reacts at a collision with a metal were 1.6 decades off, too high in 12, which passes (rev-vdW-DF2 was 1.0 decades off, too high in 10, and passes). The 43 full layers' densities were 27% off, which misses. On metals the outcome was right for 42 of 43 molecules that react on heating, and 18 of 27 that leave whole, which misses. Another 5 of its slowest cases hadn't ended. No rate was checked for a precursor of Mo, Ru or Hf, on a native oxide, or for any precursor on a layer. These are calculated steps on ideal slabs, and no forecast of whether or where a film grows, even where the methods agree. A rule that we built on such steps called 22 of 50 published cases of selective deposition rightly (44%), where always saying “no selectivity” gets 25."], "members": [{"member": "AcOH [acetic acid]", "note": "C₂H₃O₂* + H₂O → AcOH + OH*. In r²SCAN+rVV10 that rate is 10^-3.4 s⁻¹. ", "r²SCAN+rVV10": 1.7, "rev-vdW-DF2": 1.88, "optB88-vdW": 1.84, "HSE06-D3(BJ)": 1.82}, {"member": "BuPO₃H₂ [butylphosphonic acid]", "note": "C₄H₁₀O₃P* + H₂O → BuPO₃H₂ + OH*. A stretch of its way has no located saddle, and a higher one may lie there. In r²SCAN+rVV10 its products lie 0.22 eV above that top, which can matter more to its rate. In r²SCAN+rVV10 that rate is 10^-10.0 s⁻¹. ", "r²SCAN+rVV10": 2.39, "rev-vdW-DF2": 2.53, "optB88-vdW": 2.5, "HSE06-D3(BJ)": 2.55}, {"member": "BuSH [butanethiol]", "note": "C₄H₉S* + H₂O → BuSH + OH*. In r²SCAN+rVV10 that rate is 10^-15.2 s⁻¹.", "r²SCAN+rVV10": 2.93, "rev-vdW-DF2": 3.11, "optB88-vdW": 3.11, "HSE06-D3(BJ)": 3.33, "ωB97M-V": 3.49}, {"member": "EtOH [ethanol]", "note": "C₂H₅O* + H₂O → EtOH + OH*. In r²SCAN+rVV10 that rate is 10^-4.5 s⁻¹.", "r²SCAN+rVV10": 1.82, "rev-vdW-DF2": 2.01, "optB88-vdW": 1.98, "HSE06-D3(BJ)": 1.98}, {"member": "Hacac [acetylacetone (enol)]", "note": "C₅H₇O₂* + H₂O → Hacac + OH*. A stretch of its way has no located saddle, and a higher one may lie there. One of its bonds parts where no saddle was located, so its saddle is that of another stage. In r²SCAN+rVV10 that rate is 10^-2.5 s⁻¹. ", "r²SCAN+rVV10": 1.61, "rev-vdW-DF2": 1.8, "optB88-vdW": 1.78, "HSE06-D3(BJ)": 2.01}, {"member": "SiMe₂(NMe₂)₂ [bis(dimethylamino)dimethylsilane]", "note": "C₄H₁₂NOSi* + H₂O → C₄H₁₃NOSi + OH*. Its saddle is very loose, or another motion's. In r²SCAN+rVV10 that rate is 10^-6.4 s⁻¹.", "r²SCAN+rVV10": 2.02, "rev-vdW-DF2": 2.08, "optB88-vdW": 2.08, "HSE06-D3(BJ)": 2.57}, {"member": "SiMe₃(NMe₂) [(dimethylamino)trimethylsilane]", "note": "C₃H₉OSi* + H₂O → C₃H₁₀OSi + OH*. Its top is the highest structure on the lowest way through all that DFT's search calculated, and may be no true saddle. Its top has no imaginary vibration among the atoms that were moved, so it's very flat, or needs more of the face to move. Where a top has no imaginary vibration, its softest one is taken as the reaction's. In r²SCAN+rVV10 that rate is 10^-3.5 s⁻¹.", "r²SCAN+rVV10": 1.71, "rev-vdW-DF2": 1.76, "optB88-vdW": 1.75, "HSE06-D3(BJ)": 2.08}, {"member": "aniline", "note": "C₆H₆N* + H₂O → aniline + OH*. A stretch of its way has no located saddle, and a higher one may lie there. Its top has no imaginary vibration among the atoms that were moved, so it's very flat, or needs more of the face to move. Where a top has no imaginary vibration, its softest one is taken as the reaction's. In r²SCAN+rVV10 that rate is 10^-7.3 s⁻¹. ", "r²SCAN+rVV10": 2.12, "rev-vdW-DF2": 2.16, "optB88-vdW": 2.13, "HSE06-D3(BJ)": 2.36}, {"member": "hexyne [3-hexyne]", "note": "C₆H₁₁O* + H₂O → C₆H₁₂O + OH*. In r²SCAN+rVV10 its products lie 0.22 eV above that top, which can matter more to its rate. In r²SCAN+rVV10 that rate is 10^-2.5 s⁻¹. The C₆H₁₂O that leaves is the enol. The ketone wasn't searched, and may leave sooner.", "r²SCAN+rVV10": 1.62, "rev-vdW-DF2": 1.75, "optB88-vdW": 1.73, "HSE06-D3(BJ)": 1.77}], "agreement": {"margin": 0.05, "all methods": {"on_each_member's_sign": {"agree": 9, "disagree": 0}, "on_each_pair's_order": {"agree": 26, "disagree": 4, "too_close_to_tell": 6}}, "rev-vdW-DF2 against r²SCAN+rVV10": {"on_each_member's_sign": {"agree": 9, "disagree": 0}, "on_each_pair's_order": {"agree": 32, "disagree": 0, "too_close_to_tell": 4}, "mean_difference": 0.129, "mean_absolute_difference_as_percent_of_the_mean_size": 6.5, "mean_absolute_difference_in_changes_between_members_as_percent_of_their_mean_size": 15.0}, "optB88-vdW against r²SCAN+rVV10": {"on_each_member's_sign": {"agree": 9, "disagree": 0}, "on_each_pair's_order": {"agree": 31, "disagree": 0, "too_close_to_tell": 5}, "mean_difference": 0.109, "mean_absolute_difference_as_percent_of_the_mean_size": 5.5, "mean_absolute_difference_in_changes_between_members_as_percent_of_their_mean_size": 14.9}, "HSE06-D3(BJ) against r²SCAN+rVV10": {"on_each_member's_sign": {"agree": 9, "disagree": 0}, "on_each_pair's_order": {"agree": 28, "disagree": 3, "too_close_to_tell": 5}, "mean_difference": 0.283, "mean_absolute_difference_as_percent_of_the_mean_size": 14.2, "mean_absolute_difference_in_changes_between_members_as_percent_of_their_mean_size": 36.2}}}]}